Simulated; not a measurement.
{"material": "amorphous Fe₆₇B₁₆Si₁₂Ta₅", "nominal_atomic_percent": {"B": 16.0, "Fe": 67.0, "Si": 12.0, "Ta": 5.0}, "how_its_cells_were_made": "The learned potential PET-OMat-S 1.0 cooled 4 melts of about 100 atoms (starting temperature 2600 to 2700 K) at 71 to 75 K/ps, with its pressure corrected to DFT's, to 45% of their starting temperature, and then to 300 K in a few ps. VASP, in r²SCAN at one k-point, with collinear spin from a ferromagnetic start, then relaxed each glass's atoms and volume at 0 K. So fast a quench leaves more disorder than a real glass has, and the composition may really crystallise or unmix.", "cell": "Number 2 of 4. One cell's values scatter about the glass's.", "atoms_in_the_cell": {"B": 17, "Fe": 69, "Si": 12, "Ta": 5}, "structure": {"method": "A learned potential's quench, relaxed in r²SCAN by VASP.", "cubic_cell_side_angstrom": 10.431, "positions_angstrom": {"B": [[7.63, 8.67, 2.41], [9.21, 8.16, 7.83], [1.58, 5.84, 9.79], [2.87, 4.68, 4.61], [8.13, 1.13, 10.26], [2.77, 8.41, 3.97], [5.18, 6.21, 0.03], [4.41, 3.22, 10.27], [2.5, 10.26, 4.55], [6.1, 1.7, 2.46], [7.37, 10.21, 6.54], [4.3, 4.82, 0.61], [8.74, 1.57, 4.05], [8.3, 8.72, 6.29], [9.12, 3.06, 3.16], [7.55, 6.82, 2.53], [10.38, 7.03, 3.71]], "Fe": [[5.06, 1.97, 8.65], [10.24, 8.02, 5.91], [9.37, 10.35, 5.11], [10.25, 4.92, 10.03], [10.28, 6.35, 8.18], [9.43, 10.14, 7.42], [2.19, 2.44, 4.84], [4.51, 9.34, 4.61], [9.87, 3.11, 5.07], [3.44, 5.64, 6.42], [3.12, 5.29, 2.57], [3.27, 0.64, 6.41], [5.31, 9.94, 1.89], [1.2, 0.25, 9.31], [4.83, 3.35, 1.98], [9.93, 1.12, 0.63], [8.46, 3.19, 10.26], [8.27, 1.8, 6.3], [0.88, 8.61, 8.09], [2.36, 3.98, 0.41], [2.65, 7.06, 8.55], [5.57, 5.79, 2.12], [10.28, 3.43, 1.5], [6.25, 4.36, 10.24], [8.66, 7.32, 9.68], [9.5, 7.7, 1.85], [4.7, 8.01, 9.55], [4.08, 1.35, 0.87], [9.11, 10.03, 2.66], [7.11, 8.72, 8.32], [7.15, 0.74, 8.45], [4.35, 6.7, 4.52], [6.97, 2.81, 4.26], [1.74, 7.67, 2.25], [4.92, 4.24, 4.3], [9.4, 9.6, 9.76], [7.21, 3.87, 2.16], [2.91, 9.22, 0.26], [0.71, 9.04, 3.86], [8.48, 7.86, 4.24], [3.12, 6.53, 0.52], [8.06, 6.61, 6.9], [6.38, 6.41, 8.81], [7.49, 9.87, 0.68], [2.81, 2.3, 9.03], [2.82, 10.03, 2.53], [6.39, 8.05, 5.77], [5.81, 5.24, 6.52], [6.61, 7.64, 0.77], [2.77, 8.42, 6.09], [8.1, 1.66, 2.01], [9.28, 1.62, 8.65], [1.81, 6.58, 4.43], [0.95, 4.24, 3.54], [5.81, 1.37, 6.19], [6.91, 5.82, 4.36], [9.67, 3.87, 7.63], [8.22, 5.66, 0.86], [5.22, 9.76, 7.27], [9.86, 5.71, 5.42], [1.34, 4.36, 5.95], [6.04, 7.98, 3.35], [0.72, 7.66, 10.33], [6.89, 3.33, 7.92], [9.06, 5.29, 3.22], [6.31, 1.93, 0.3], [1.76, 4.45, 8.26], [4.15, 5.04, 8.81], [1.78, 1.38, 0.88]], "Si": [[5.39, 10.21, 9.82], [0.59, 2.75, 9.65], [3.11, 9.54, 8.31], [1.43, 6.56, 6.68], [1.05, 10.07, 6.07], [8.22, 5.12, 8.9], [0.72, 5.71, 1.58], [2.61, 2.82, 2.51], [4.73, 7.35, 7.25], [7.96, 4.29, 5.93], [4.08, 7.89, 2.19], [0.7, 9.65, 1.34]], "Ta": [[0.55, 1.28, 3.3], [0.85, 1.99, 7.03], [3.77, 3.17, 6.63], [6.97, 0.01, 4.07], [4.34, 1.4, 3.92]]}}, "density": {"method": "The volume that VASP's r²SCAN gave after the learned potential's quench.", "known_error": "Against 31 measured amorphous metals it was 3% high on average, and its root-mean-square error in a change was 9%.", "g_per_cm3": 7.72}}